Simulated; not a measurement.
{"material": "amorphous SiO₂/largely crystalline HfO₂ with an oxide layer of 75% Te and 25% Sr", "family": "dipole layers between amorphous silica and largely crystalline hafnia", "design": {"dopant": "Sr", "codopant": "Te", "share": 75}, "added_cations_1e14_per_cm2": {"Sr": 1.81, "Te": 5.44}, "method": "Learned potentials made this structure. NEP89 quenched the two films, and PET-MAD relaxed them, and then, with every mass set to 25 u, melted the middle of the stack at 5000 K, held it at 3200 K for 4.5 ps, cooled it to 1400 K in 9 ps and then to 100 K, and relaxed it. r²SCAN at 500 eV (PAW, Γ point, dipole correction) then relaxed it for up to 12 steps, towards 0.12 eV/Å. Atoms tagged 0 stayed where the potentials put them, and those tagged 2 moved as one body. The undoped stacks' and crystalline oxides' values were calculated beforehand in the DFT code, with the same PAW files. A threshold shift is the vacuum step of a blank, which is the same stack with a layer of HfO₂, less this stack's.", "check_against_measurements": "This method missed its check: for six elements, differences between mean shifts were 0.32 V off, where 0.25 was allowed and predicting no change gives 0.44. That supports a large change's direction, and not its size. The other quantities are unchecked. Measured with Sr alone, in other stacks: the most negative of five caps of unknown dose (Kirsch et al., Applied Physics Letters, 2008), whose shifts were 0.25 to 0.6 V in size (Sivasubramani et al., VLSI Symposium 2007). No measured shift was compared for Te.", "limits": "There is no silicon channel, gate metal or fixed charge, and the layer was put at the interface by hand. The potentials have no explicit long-range electrostatics. PET-MAD's energies favour large dipoles more than r²SCAN's do, so it probably exaggerates differences between layers. The slab's free faces can set its gap. The melt's height is fixed by an assumed volume for each oxide, which the added thickness mostly repeats.", "note": "This is one small glass. Its step scatters from glass to glass by 0.6 to 1.2 V, depending on the layer, so only the mean of many is a prediction. A state's shares are as the DFT code divides it among the atoms, and another division would give other shares.", "zero_of_the_shifts": "The blank only adds HfO₂ to HfO₂, which should shift nothing, yet its vacuum step lies 0.26 ± 0.05 V from that of the stack with no layer, for an unknown cause. So the zero of these shifts is unsure by about that much, and those from the blank were mostly more negative than the measured ones.", "threshold_shift_of_all_cells_V": {"mean": -0.873, "standard_error": 0.079, "cells": 127, "mean_from_the_stack_with_no_layer": -0.61}, "r2SCAN": {"vacuum_step_hafnia_less_silica_eV": -0.156, "slab_gap_eV": 3.399, "highest_filled_state_shares": {"O": 0.95, "Si": 0.0, "Hf": 0.05, "Sr": 0.0, "Te": 0.0}, "lowest_empty_state_shares": {"O": 0.44, "Si": 0.04, "Hf": 0.01, "Sr": 0.0, "Te": 0.52}, "threshold_shift_V": -1.772, "largest_force_left_eV_per_angstrom": 0.051, "dopants": {"Sr": {"effective_coordination_number": 6.73, "oxygen_bond_angstrom": 2.642, "share_of_its_oxygens_on_Si": 0.0, "share_of_its_oxygens_on_Hf": 0.77}, "Te": {"effective_coordination_number": 3.27, "oxygen_bond_angstrom": 1.912, "share_of_its_oxygens_on_Si": 0.42, "share_of_its_oxygens_on_Hf": 0.47}}, "Si_O_Si_bridges": 44, "oxygens_on_one_Si": 8, "O_O_bonds": 0}, "structure_from_the_learned_potentials": {"cell_angstrom": [10.5, 10.5, 30.0], "elements": "O O O O Si O O Si Si Si O O Si O O O O Si Si O O O O O Si Si O Si O O O O O Si Si Si O Si Si Si Si O O O O O O Si O O O O O O O O O O Si Si Si O O Si O O Si O O O Si O O O O O Hf O O Hf O O O O Hf O O O O O O O Hf O Hf O Hf O O Hf O O Hf Hf Hf Hf O Hf Hf O O Hf O O Hf O O O O O O Hf Hf O Hf O O O O O Hf Hf Hf O O Hf O Hf O O Hf O O O O O Sr O O O Te O Te O Sr O Te Te O O O Te O Te O O", "tags": "1011010000011000100100010110010101111111100011011001010111101110100100012111122221221221111122111222111211122112121221212111211212122222122112221111111111111111111111", "positions_angstrom": [[3.639, 9.621, 11.885], [8.428, 9.501, 7.508], [1.3, 2.648, 9.653], [1.274, 6.101, 13.395], [6.46, 1.243, 6.031], [8.006, 4.12, 10.574], [7.334, 5.438, 5.748], [0.918, 10.482, 6.546], [5.293, 10.36, 8.276], [8.407, 6.592, 6.207], [3.147, 2.494, 6.114], [7.675, 6.561, 11.475], [6.648, 7.739, 10.954], [2.041, 4.934, 6.085], [6.105, 4.55, 7.998], [6.341, 0.931, 7.624], [5.199, 10.308, 9.873], [0.314, 2.493, 8.358], [7.405, 8.448, 8.203], [1.874, 10.153, 10.011], [0.814, 1.424, 7.268], [8.409, 8.034, 5.376], [5.873, 8.886, 7.815], [4.392, 4.898, 10.359], [0.693, 5.272, 6.952], [5.148, 10.078, 11.479], [6.386, 3.291, 12.355], [3.574, 0.929, 6.16], [9.287, 2.164, 8.751], [5.64, 2.881, 9.808], [3.861, 0.274, 7.635], [5.453, 0.98, 12.16], [2.281, 0.068, 5.648], [0.571, 9.499, 9.323], [3.956, 6.297, 11.016], [0.45, 4.704, 13.259], [4.708, 4.206, 14.28], [0.93, 6.544, 9.749], [9.156, 1.284, 10.133], [8.805, 5.366, 11.235], [2.194, 10.284, 11.597], [7.872, 6.982, 7.699], [10.147, 10.115, 5.597], [5.003, 0.852, 5.361], [6.245, 8.947, 11.978], [0.327, 8.023, 9.893], [0.218, 3.897, 7.617], [6.91, 2.922, 10.843], [2.209, 1.415, 11.847], [9.927, 5.966, 6.181], [1.153, 6.205, 8.18], [5.163, 7.254, 10.447], [7.592, 0.254, 5.371], [2.392, 6.552, 10.553], [3.555, 4.084, 8.125], [7.648, 1.479, 10.646], [4.182, 6.23, 12.623], [9.413, 5.028, 12.726], [1.084, 2.44, 11.258], [6.264, 4.364, 6.366], [4.608, 5.826, 14.15], [9.738, 10.328, 9.756], [10.174, 5.667, 10.37], [4.898, 4.13, 9.039], [10.079, 1.854, 11.362], [6.743, 2.852, 5.917], [3.355, 4.049, 6.499], [1.215, 3.786, 12.142], [0.94, 9.397, 7.75], [4.732, 4.597, 5.811], [8.635, 9.6, 5.898], [7.508, 8.445, 9.794], [4.452, 9.549, 22.823], [7.527, 7.974, 16.208], [0.399, 9.761, 18.671], [8.395, 4.305, 21.004], [4.688, 2.842, 16.126], [7.221, 0.802, 24.583], [1.923, 9.547, 22.617], [0.681, 2.549, 24.205], [7.22, 7.805, 24.595], [7.722, 6.191, 18.512], [7.22, 4.298, 24.589], [4.777, 4.303, 24.632], [4.029, 0.837, 19.179], [4.777, 7.797, 24.634], [4.456, 2.551, 22.818], [8.446, 7.801, 20.993], [8.071, 0.83, 20.843], [0.709, 4.436, 20.402], [3.214, 4.287, 21.042], [5.331, 4.436, 17.401], [5.926, 2.55, 24.212], [9.699, 9.548, 22.826], [4.279, 4.146, 19.364], [3.408, 6.037, 19.141], [7.127, 2.766, 20.524], [4.778, 0.801, 24.634], [7.172, 6.058, 22.634], [5.924, 9.549, 24.215], [0.125, 2.329, 18.819], [3.104, 7.872, 21.021], [9.595, 0.652, 19.106], [0.675, 6.05, 24.208], [1.382, 2.548, 20.402], [1.531, 9.473, 20.371], [7.845, 2.41, 18.676], [3.337, 7.799, 23.103], [5.92, 6.05, 24.215], [4.547, 1.716, 14.449], [8.989, 0.895, 16.891], [8.584, 7.801, 23.116], [2.882, 2.652, 18.986], [7.17, 9.551, 22.63], [7.436, 6.065, 20.498], [4.454, 6.051, 22.815], [10.033, 4.303, 24.636], [5.976, 6.409, 14.787], [1.974, 7.802, 24.581], [5.494, 9.887, 19.417], [9.7, 6.053, 22.822], [1.834, 6.012, 20.541], [7.18, 9.364, 20.46], [2.944, 0.758, 20.907], [3.34, 4.3, 23.1], [4.549, 9.126, 15.336], [5.298, 2.246, 19.915], [1.927, 2.552, 22.617], [5.977, 7.573, 20.437], [1.974, 4.296, 24.574], [4.331, 7.952, 19.387], [3.342, 0.8, 23.1], [8.588, 4.301, 23.115], [10.034, 0.801, 24.634], [9.703, 2.553, 22.822], [0.679, 9.547, 24.207], [0.716, 7.579, 20.084], [8.591, 0.8, 23.112], [1.974, 0.797, 24.571], [2.814, 3.611, 16.233], [6.443, 6.122, 17.003], [1.924, 6.056, 22.621], [10.031, 7.798, 24.639], [7.176, 2.555, 22.628], [8.167, 9.566, 18.79], [4.508, 1.243, 17.26], [9.82, 7.68, 17.945], [1.958, 8.561, 14.557], [3.478, 6.349, 15.2], [6.748, 2.284, 16.045], [3.246, 8.076, 16.03], [3.025, 9.478, 18.917], [1.01, 3.97, 16.594], [5.102, 7.515, 17.535], [6.424, 10.083, 16.81], [0.378, 3.964, 14.689], [8.094, 7.012, 14.69], [8.391, 2.656, 16.864], [6.003, 4.614, 20.258], [0.36, 0.692, 20.774], [8.157, 5.498, 15.81], [4.604, 2.622, 12.821], [0.978, 5.729, 17.087], [0.539, 7.943, 13.518], [9.971, 7.633, 15.195], [1.009, 9.625, 12.43]]}, "structure_after_r2SCAN": {"cell_angstrom": [10.5, 10.5, 30.0], "elements": "O O O O Si O O Si Si Si O O Si O O O O Si Si O O O O O Si Si O Si O O O O O Si Si Si O Si Si Si Si O O O O O O Si O O O O O O O O O O Si Si Si O O Si O O Si O O O Si O O O O O Hf O O Hf O O O O Hf O O O O O O O Hf O Hf O Hf O O Hf O O Hf Hf Hf Hf O Hf Hf O O Hf O O Hf O O O O O O Hf Hf O Hf O O O O O Hf Hf Hf O O Hf O Hf O O Hf O O O O O Sr O O O Te O Te O Sr O Te Te O O O Te O Te O O", "tags": "1011010000011000100100010110010101111111100011011001010111101110100100012111122221221221111122111222111211122112121221212111211212122222122112221111111111111111111111", "positions_angstrom": [[3.65, 9.669, 11.894], [8.428, 9.501, 7.508], [1.266, 2.616, 9.688], [0.89, 6.402, 12.993], [6.46, 1.243, 6.031], [7.885, 4.11, 10.502], [7.334, 5.438, 5.748], [0.918, 10.482, 6.546], [5.293, 10.36, 8.276], [8.407, 6.592, 6.207], [3.147, 2.494, 6.114], [7.587, 6.553, 11.413], [6.591, 7.766, 10.937], [2.041, 4.934, 6.085], [6.105, 4.55, 7.998], [6.341, 0.931, 7.624], [5.202, 10.331, 9.871], [0.314, 2.493, 8.358], [7.405, 8.448, 8.203], [1.859, 10.106, 10.032], [0.814, 1.424, 7.268], [8.409, 8.034, 5.376], [5.873, 8.886, 7.815], [4.422, 4.954, 10.325], [0.693, 5.272, 6.952], [5.15, 10.116, 11.483], [6.265, 3.333, 12.347], [3.574, 0.929, 6.16], [9.287, 2.164, 8.751], [5.564, 2.847, 9.799], [3.861, 0.274, 7.635], [5.464, 1.01, 12.18], [2.281, 0.068, 5.648], [0.546, 9.498, 9.326], [3.885, 6.328, 10.964], [0.316, 4.858, 13.134], [4.324, 4.164, 14.198], [0.859, 6.544, 9.736], [9.113, 1.312, 10.138], [8.694, 5.349, 11.158], [2.156, 10.205, 11.626], [7.872, 6.982, 7.699], [10.147, 10.115, 5.597], [5.003, 0.852, 5.361], [6.241, 8.976, 11.974], [0.236, 8.017, 9.847], [0.218, 3.897, 7.617], [6.822, 2.906, 10.854], [2.009, 1.33, 11.936], [9.927, 5.966, 6.181], [1.153, 6.205, 8.18], [5.086, 7.327, 10.448], [7.592, 0.254, 5.371], [2.338, 6.546, 10.476], [3.555, 4.084, 8.125], [7.595, 1.481, 10.633], [4.003, 6.233, 12.568], [9.25, 4.948, 12.64], [1.004, 2.454, 11.3], [6.264, 4.364, 6.366], [4.189, 5.791, 14.123], [9.74, 10.361, 9.787], [10.078, 5.656, 10.307], [4.898, 4.13, 9.039], [9.978, 1.926, 11.385], [6.743, 2.852, 5.917], [3.355, 4.049, 6.499], [1.154, 3.853, 12.122], [0.94, 9.397, 7.75], [4.732, 4.597, 5.811], [8.635, 9.6, 5.898], [7.484, 8.467, 9.791], [3.784, 9.374, 22.819], [7.204, 7.784, 16.215], [-0.214, 9.581, 18.691], [7.744, 4.12, 21.003], [4.329, 2.704, 16.114], [6.553, 0.628, 24.579], [1.255, 9.372, 22.613], [0.013, 2.374, 24.201], [6.552, 7.63, 24.59], [7.175, 6.034, 18.545], [6.552, 4.123, 24.585], [4.109, 4.128, 24.627], [3.409, 0.675, 19.132], [4.109, 7.622, 24.63], [3.788, 2.376, 22.814], [7.803, 7.626, 20.998], [7.435, 0.648, 20.852], [0.076, 4.27, 20.395], [2.573, 4.088, 21.011], [4.868, 4.281, 17.433], [5.258, 2.375, 24.208], [9.031, 9.374, 22.822], [3.656, 3.969, 19.342], [2.834, 5.874, 19.149], [6.472, 2.591, 20.535], [4.111, 0.627, 24.63], [6.504, 5.883, 22.63], [5.256, 9.374, 24.211], [-0.541, 2.166, 18.798], [2.486, 7.721, 21.005], [8.972, 0.454, 19.145], [0.007, 5.875, 24.204], [0.754, 2.393, 20.379], [0.932, 9.313, 20.37], [7.203, 2.208, 18.689], [2.67, 7.624, 23.098], [5.252, 5.875, 24.211], [4.265, 1.677, 14.356], [8.407, 0.704, 16.933], [7.917, 7.626, 23.112], [2.234, 2.469, 18.932], [6.502, 9.376, 22.626], [6.804, 5.886, 20.514], [3.787, 5.876, 22.811], [9.365, 4.128, 24.632], [5.463, 6.373, 14.903], [1.306, 7.628, 24.577], [4.87, 9.72, 19.417], [9.033, 5.878, 22.818], [1.217, 5.832, 20.526], [6.546, 9.187, 20.469], [2.327, 0.578, 20.871], [2.673, 4.126, 23.096], [3.976, 9.055, 15.426], [4.641, 2.075, 19.928], [1.259, 2.377, 22.613], [5.351, 7.399, 20.432], [1.306, 4.122, 24.57], [3.722, 7.79, 19.389], [2.674, 0.625, 23.096], [7.92, 4.127, 23.11], [9.366, 0.626, 24.63], [9.035, 2.378, 22.818], [0.011, 9.372, 24.203], [0.109, 7.407, 20.108], [7.923, 0.626, 23.108], [1.306, 0.622, 24.567], [2.501, 3.618, 16.295], [5.933, 5.955, 17.026], [1.256, 5.881, 22.617], [9.364, 7.623, 24.634], [6.508, 2.38, 22.624], [7.556, 9.376, 18.806], [4.05, 1.143, 17.24], [9.27, 7.475, 17.983], [1.257, 8.605, 14.927], [2.91, 6.336, 14.978], [6.365, 2.248, 16.022], [2.76, 7.912, 16.101], [2.414, 9.312, 18.87], [0.676, 3.881, 16.52], [4.565, 7.344, 17.531], [5.971, 9.899, 16.833], [0.379, 4.272, 14.613], [7.705, 6.732, 14.731], [7.958, 2.504, 16.978], [5.366, 4.44, 20.25], [-0.257, 0.534, 20.779], [7.602, 5.225, 15.838], [4.477, 2.62, 12.769], [0.565, 5.526, 17.283], [0.08, 8.063, 13.605], [9.588, 7.078, 15.137], [1.099, 9.308, 12.402]]}, "run_times": ["melt and quench of 2 cells with the learned potential PET-MAD, 64 runs (166 atoms): 2,461 to 4,590 s each on 4 vCPUs (AMD EPYC, Intel Xeon).", "r²SCAN relaxation, 128 runs (166 atoms): 135 to 1,340 s each on 16 vCPUs (AMD EPYC, Intel Xeon).", "HSE06 single point, 3 runs (166 atoms): 553 to 999 s each on 16 vCPUs (AMD EPYC, Intel Xeon)."]}